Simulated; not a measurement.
{"material": "amorphous Ta₀.₆Zn₀.₄O₁.₉ on InAs", "family": "amorphous insulators on silicon, germanium and other cubic channels", "design": {"channel": "InAs", "host": "Ta", "guest": "Zn", "share": 0.4, "nitrogen": 0}, "what": "one cell of amorphous Ta₀.₆Zn₀.₄O₁.₉", "formula": "Ta22Zn15O70", "method": "Quenched from the melt with the learned potential PET-MAD, which also gave the vibrations, and relaxed with its cell in r²SCAN (our DFT code). The gap with vibrations is from one snapshot, so its difference from the gap at rest is noisy. A gap is at Γ. It passes over one filled level for every 20 anions, and up to as many empty ones that are spread over fewer than ten atoms. The optical permittivity is from r²SCAN in VASP.", "check_against_measurements": {"summary": "This method failed its check, against internal photoemission from one group on 12 channels and photoemission from seven groups on silicon. Between channels, a change in the insulator's conduction edge over the channel's valence edge was 0.68 eV off (root mean square), where 0.5 was allowed and predicting no change gives 0.70. A change of insulator was 0.69 eV off for electrons, against 0.64, and 0.87 for holes, against 0.92. Without silica, both were about twice as far off as predicting no change. Against internal photoemission, the conduction edges of insulators other than silica lay 0.5 eV too low on silicon, on average, and 0.5 eV too high on germanium. Barriers for holes were 0.7 eV too high on average, and Al₂O₃'s and HfO₂'s on silicon 0.9 to 2.3 eV too high. Nine of the alloy channels weren't compared, SiGe among them. The channel's gap, which the barrier for electrons subtracts, is unchecked, as are the density, the permittivity and the bonds.", "properties": {}}, "caveats": ["By our own rule, a cell is partly crystallised if its cations' strongest Bragg peak is over half a perfect crystal's. Glassy ones have 0.15 to 0.4 of it, and some lie between.", "The hybrid's gaps of these glasses can miss those of real films by about 2 eV either way. Silica's is 9.9 eV against a measured 8.9 (Afanas'ev and Stesmans, 2000)."], "quench_ps": 15.3, "partly_crystallised": false, "density_g_cm3": 6.889, "optical_permittivity_zz": 4.036, "gap_ev": {"r2scan": 4.036, "hse06": 5.204, "dielectric_dependent_pbe0": 5.942, "dielectric_dependent_pbe0_with_vibrations": 5.57}, "cations": {"Ta": {"anions_around": 5.636, "median_bond_angstrom": 1.974}, "Zn": {"anions_around": 4.0, "median_bond_angstrom": 1.98}}, "largest_force_left_ev_angstrom": 0.054, "structure_from_learned_potential": {"lattice_angstrom": [[11.318, 0.0, 0.0], [0.0, 11.318, 0.0], [0.0, 0.0, 11.318]], "sites_fractional": [["Zn", 0.0554, 0.1661, 0.3775], ["Zn", 0.2006, 0.904, 0.2531], ["Ta", 0.087, 0.7291, 0.0921], ["O", 0.708, 0.5192, 0.818], ["O", 0.6069, 0.6457, 0.2478], ["Zn", 0.7145, 0.6851, 0.845], ["O", 0.1436, 0.5912, 0.4423], ["Ta", 0.4707, 0.5521, 0.2366], ["O", 0.3115, 0.403, 0.2455], ["O", 0.7064, 0.6146, 0.0234], ["O", 0.2914, 0.928, 0.6274], ["Zn", 0.6223, 0.2733, 0.209], ["O", 0.565, 0.3638, 0.9801], ["Zn", 0.7921, 0.0758, 0.1217], ["O", 0.2723, 0.1965, 0.6791], ["O", 0.2346, 0.4856, 0.6293], ["O", 0.1726, 0.09, 0.9225], ["O", 0.1691, 0.7285, 0.6207], ["O", 0.7982, 0.8063, 0.7242], ["Ta", 0.6593, 0.3194, 0.6551], ["O", 0.6622, 0.2017, 0.5428], ["Ta", 0.8311, 0.5488, 0.4993], ["O", 0.1786, 0.6154, 0.9725], ["O", 0.5229, 0.9121, 0.1909], ["O", 0.9198, 0.1262, 0.0086], ["Zn", 0.2818, 0.1417, 0.5254], ["Ta", 0.5706, 0.9233, 0.0114], ["Zn", 0.6346, 0.8116, 0.288], ["O", 0.0557, 0.8969, 0.7066], ["Ta", 0.183, 0.503, 0.3062], ["Ta", 0.3477, 0.6804, 0.9586], ["O", 0.3767, 0.2189, 0.8957], ["O", 0.7121, 0.6546, 0.5587], ["O", 0.1265, 0.0141, 0.1355], ["O", 0.5934, 0.2416, 0.7875], ["O", 0.7976, 0.7739, 0.209], ["Ta", 0.1002, 0.5681, 0.6097], ["O", 0.6063, 0.0414, 0.8777], ["O", 0.9348, 0.6727, 0.5599], ["Zn", 0.1252, 0.4619, 0.9341], ["Ta", 0.3114, 0.2316, 0.2535], ["O", 0.8534, 0.0438, 0.292], ["O", 0.0284, 0.8001, 0.9455], ["O", 0.9481, 0.6207, 0.1038], ["Ta", 0.2175, 0.2271, 0.8253], ["Ta", 0.909, 0.2132, 0.8544], ["O", 0.402, 0.5828, 0.0889], ["Ta", 0.0789, 0.1558, 0.0761], ["O", 0.2215, 0.8365, 0.4134], ["O", 0.4883, 0.8612, 0.406], ["Ta", 0.1086, 0.7709, 0.8008], ["O", 0.0088, 0.2132, 0.2171], ["O", 0.8283, 0.0708, 0.8093], ["O", 0.2426, 0.392, 0.8364], ["O", 0.718, 0.9354, 0.0755], ["Zn", 0.301, 0.6929, 0.4771], ["Ta", 0.7062, 0.4456, 0.9696], ["O", 0.8314, 0.556, 0.3358], ["O", 0.0616, 0.2984, 0.9523], ["O", 0.1716, 0.6166, 0.1964], ["O", 0.0407, 0.8197, 0.2212], ["O", 0.7632, 0.2655, 0.3112], ["O", 0.5646, 0.9392, 0.669], ["Zn", 0.5538, 0.5986, 0.6035], ["O", 0.633, 0.0564, 0.3569], ["Zn", 0.899, 0.3536, 0.2325], ["Ta", 0.7145, 0.9572, 0.7565], ["O", 0.0453, 0.4243, 0.2898], ["O", 0.6432, 0.172, 0.0752], ["O", 0.3656, 0.5855, 0.3627], ["O", 0.8189, 0.2891, 0.7165], ["O", 0.4047, 0.5953, 0.8363], ["Ta", 0.8323, 0.8213, 0.5516], ["O", 0.7479, 0.8303, 0.4159], ["Ta", 0.7957, 0.617, 0.1713], ["Ta", 0.5323, 0.1886, 0.9385], ["O", 0.0413, 0.2239, 0.7468], ["Ta", 0.4755, 0.0143, 0.3191], ["O", 0.4713, 0.7885, 0.9889], ["Ta", 0.4429, 0.896, 0.5694], ["O", 0.7809, 0.982, 0.5935], ["O", 0.8222, 0.3331, 0.9327], ["O", 0.7814, 0.4361, 0.133], ["O", 0.7371, 0.4222, 0.5395], ["Zn", 0.2746, 0.9761, 0.0114], ["O", 0.5487, 0.4153, 0.2445], ["O", 0.22, 0.2416, 0.3914], ["Zn", 0.3701, 0.4594, 0.7361], ["O", 0.4387, 0.7241, 0.5861], ["O", 0.1322, 0.0555, 0.4896], ["O", 0.4403, 0.0418, 0.0161], ["O", 0.9202, 0.1907, 0.4804], ["O", 0.975, 0.879, 0.4759], ["O", 0.9731, 0.4548, 0.5643], ["O", 0.3125, 0.0452, 0.2679], ["Ta", 0.7719, 0.1374, 0.4125], ["O", 0.2428, 0.8161, 0.0842], ["O", 0.473, 0.1928, 0.2703], ["Ta", 0.1344, 0.901, 0.5454], ["O", 0.236, 0.2271, 0.1091], ["O", 0.5242, 0.437, 0.6483], ["O", 0.2609, 0.8011, 0.8509], ["Zn", 0.9593, 0.2894, 0.6082], ["O", 0.658, 0.8383, 0.8744], ["O", 0.0537, 0.6087, 0.7724], ["Zn", 0.9008, 0.8812, 0.2967], ["O", 0.4221, 0.0531, 0.4846]]}, "structure_after_r2scan": {"lattice_angstrom": [[11.006, 0.107, -0.094], [0.107, 11.662, 0.094], [-0.094, 0.094, 11.423]], "sites_fractional": [["Zn", 0.0511, 0.1564, 0.3749], ["Zn", 0.1984, 0.9097, 0.2517], ["Ta", 0.0839, 0.7367, 0.0858], ["O", 0.7198, 0.5338, 0.8333], ["O", 0.5983, 0.645, 0.2578], ["Zn", 0.7225, 0.6919, 0.8606], ["O", 0.1372, 0.5937, 0.4348], ["Ta", 0.4685, 0.5488, 0.2338], ["O", 0.3143, 0.4033, 0.2546], ["O", 0.688, 0.6103, 0.0394], ["O", 0.2882, 0.9225, 0.6239], ["Zn", 0.6112, 0.2703, 0.2044], ["O", 0.5701, 0.3611, 0.9683], ["Zn", 0.797, 0.0828, 0.1302], ["O", 0.2742, 0.1891, 0.6837], ["O", 0.2432, 0.4923, 0.6268], ["O", 0.1798, 0.0889, 0.9213], ["O", 0.1705, 0.7268, 0.6152], ["O", 0.791, 0.7956, 0.727], ["Ta", 0.6557, 0.3116, 0.6494], ["O", 0.6612, 0.2011, 0.5346], ["Ta", 0.8273, 0.5432, 0.4996], ["O", 0.1805, 0.6354, 0.9628], ["O", 0.5173, 0.914, 0.1957], ["O", 0.9157, 0.1255, 0.0113], ["Zn", 0.2761, 0.1322, 0.5327], ["Ta", 0.5797, 0.9282, 0.0204], ["Zn", 0.6218, 0.8051, 0.2968], ["O", 0.048, 0.8865, 0.6977], ["Ta", 0.1819, 0.5088, 0.302], ["Ta", 0.355, 0.693, 0.9577], ["O", 0.3761, 0.2244, 0.9028], ["O", 0.7088, 0.6465, 0.5604], ["O", 0.1352, 0.0126, 0.1259], ["O", 0.5898, 0.2324, 0.7794], ["O", 0.7922, 0.766, 0.23], ["Ta", 0.1037, 0.5722, 0.5999], ["O", 0.6138, 0.0397, 0.8837], ["O", 0.9323, 0.6671, 0.5566], ["Zn", 0.139, 0.5019, 0.8845], ["Ta", 0.3054, 0.236, 0.2623], ["O", 0.8655, 0.0434, 0.3024], ["O", 0.0248, 0.8045, 0.9355], ["O", 0.9384, 0.6399, 0.0973], ["Ta", 0.2136, 0.2238, 0.8257], ["Ta", 0.9088, 0.2109, 0.8544], ["O", 0.3998, 0.5931, 0.0896], ["Ta", 0.0808, 0.1544, 0.073], ["O", 0.216, 0.8334, 0.4077], ["O", 0.4753, 0.8642, 0.4066], ["Ta", 0.1105, 0.7694, 0.7975], ["O", 0.0108, 0.2087, 0.2146], ["O", 0.834, 0.0704, 0.8083], ["O", 0.2372, 0.3879, 0.8311], ["O", 0.7247, 0.9423, 0.0978], ["Zn", 0.3108, 0.6989, 0.4676], ["Ta", 0.7095, 0.4472, 0.9733], ["O", 0.8267, 0.5487, 0.3369], ["O", 0.0612, 0.2737, 0.9418], ["O", 0.1625, 0.6149, 0.1862], ["O", 0.0396, 0.8279, 0.2104], ["O", 0.7624, 0.2617, 0.3009], ["O", 0.5644, 0.9341, 0.6823], ["Zn", 0.5518, 0.5963, 0.6133], ["O", 0.635, 0.0559, 0.3545], ["Zn", 0.9046, 0.3491, 0.2289], ["Ta", 0.7221, 0.9525, 0.7641], ["O", 0.0484, 0.422, 0.2891], ["O", 0.6436, 0.1738, 0.0756], ["O", 0.3616, 0.584, 0.3596], ["O", 0.8159, 0.2899, 0.7136], ["O", 0.403, 0.5984, 0.8405], ["Ta", 0.8243, 0.8129, 0.5571], ["O", 0.7225, 0.8319, 0.4337], ["Ta", 0.7909, 0.6175, 0.176], ["Ta", 0.5368, 0.1873, 0.9349], ["O", 0.0398, 0.2205, 0.7403], ["Ta", 0.4722, 0.0143, 0.3233], ["O", 0.4833, 0.7947, 0.987], ["Ta", 0.4447, 0.8955, 0.5735], ["O", 0.7899, 0.9704, 0.6055], ["O", 0.8187, 0.3291, 0.9278], ["O", 0.8017, 0.4426, 0.1266], ["O", 0.7327, 0.4193, 0.5388], ["Zn", 0.2794, 0.9741, 0.0115], ["O", 0.5593, 0.42, 0.224], ["O", 0.2156, 0.2361, 0.3996], ["Zn", 0.3743, 0.4599, 0.7454], ["O", 0.4434, 0.7271, 0.5844], ["O", 0.1275, 0.045, 0.4858], ["O", 0.4451, 0.0428, 0.0155], ["O", 0.9196, 0.1955, 0.481], ["O", 0.9669, 0.8668, 0.4689], ["O", 0.9757, 0.4555, 0.5681], ["O", 0.3063, 0.0527, 0.2756], ["Ta", 0.7725, 0.1414, 0.4078], ["O", 0.2472, 0.8138, 0.078], ["O", 0.4706, 0.195, 0.2774], ["Ta", 0.1272, 0.8933, 0.5386], ["O", 0.2338, 0.2313, 0.1153], ["O", 0.527, 0.4381, 0.6574], ["O", 0.2657, 0.8079, 0.8435], ["Zn", 0.9604, 0.293, 0.6051], ["O", 0.6853, 0.846, 0.8964], ["O", 0.0585, 0.6082, 0.7673], ["Zn", 0.8965, 0.8801, 0.2958], ["O", 0.4262, 0.0496, 0.4902]]}, "run_times": ["r²SCAN and HSE06 on the channel's crystal in our DFT code (8 atoms): 52 s on 16 vCPUs (AMD EPYC).", "melt, quench and vibrations of the glass with PET-MAD, 6 runs (107 atoms): 2,468 to 2,674 s each on 4 vCPUs (AMD EPYC).", "r²SCAN relaxation of the glass in our DFT code, 6 runs (107 atoms): 416 to 2,277 s each on 16 vCPUs (AMD EPYC, Intel Xeon).", "levels of the glass in our DFT code, once with HSE06 and twice with dielectric-dependent PBE0, 6 runs (107 atoms): 409 to 850 s each on 16 vCPUs (Intel Xeon).", "melt and quench of the insulator on the channel with PET-MAD, 10 runs (265 atoms): 716 to 1,541 s each on 16 vCPUs (AMD EPYC, Intel Xeon).", "r²SCAN relaxation of the stack in our DFT code, 10 runs (265 atoms): 433 to 1,535 s each on 16 vCPUs (AMD EPYC, Intel Xeon)."]}